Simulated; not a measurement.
{"formula": "Sr2Pt3GaGe4", "space_group": "P-4m2", "property": "plasma frequency and Fermi velocity", "method": {"name": "r²SCAN", "program": "The DFT code and BoltzTraP2 26.3.1", "known_error": "In our tests on 28 metals, its plasma frequencies missed the measured ones by 13% in the median and were mostly too high, most of all in the magnets Fe and FeSn, at 1.7 and 2.6 times the measured."}, "notes": ["BoltzTraP2 interpolated the bands from 252 irreducible k-points. The sums over the Fermi surface are at 300 K, without spin–orbit coupling. The plasma frequency is Drude's, unscreened. All electrons are taken to have one mean free path λ, which isn't calculated. Correlations that make electrons heavier are left out."], "values": {"plasma_frequency_eV": 4.95, "rms_fermi_velocity_1e5_m_per_s": 7.23, "resistivity_times_mean_free_path_1e-16_ohm_m2": 15.0, "lowest_plasma_frequency_eV": 3.28, "highest_plasma_frequency_eV": 5.6, "resistivity_times_mean_free_path_along_best_axis_1e-16_ohm_m2": 12.0, "resistivity_times_mean_free_path_along_worst_axis_1e-16_ohm_m2": 30.4}, "structure": {"cell": {"a": 4.385, "c": 10.348}, "sites": [["Sr", "2g", 0, 0.5, 0.2518], ["Pt", "1a", 0, 0, 0], ["Pt", "2g", 0, 0.5, 0.6198], ["Ga", "1b", 0.5, 0.5, 0], ["Ge", "1c", 0.5, 0.5, 0.5], ["Ge", "1d", 0, 0, 0.5], ["Ge", "2g", 0, 0.5, 0.8627]], "relaxed_in": "r²SCAN", "starting_structure": "a calculated one from the Alexandria database"}, "ground_state": {"method": "r²SCAN", "program": "dft", "energy_above_hull_meV_per_atom": 25, "magnetic_order": "none"}, "notes_on_the_results": {"notes": ["The plasma frequency is 5.60 eV in the ab plane and 3.28 along c, with a root mean square of 4.95. On their own k-mesh, these sums have 0.36 states per eV and atom at the Fermi level.", "The resistivity times λ is 12.0 × 10⁻¹⁶ Ω m² in the ab plane and 30.4 along c, with a harmonic mean of 15.0."]}, "run_times": {"this_property": ["r²SCAN single point with band energies (10 atoms, 256 k-points, bands at 50 k-points): 30 s on 4 vCPUs (AMD EPYC).", "r²SCAN single point with band energies, 4 runs (10 atoms, 256 k-points): from 18 s (bands at 115 k-points) to 32 s (bands at 320 k-points) on 16 vCPUs (AMD EPYC), summing to 1.7 min.", "BoltzTraP2, band interpolation and Boltzmann transport, 3 runs (10 atoms, 6 bands): from 5 s (252 irreducible k-points) to 7 s (115 irreducible k-points) on 4 vCPUs (AMD EPYC), summing to 18 s.", "Together these used 30 vCPU-minutes."]}}